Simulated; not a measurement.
{"material": "amorphous SiO₂/largely crystalline HfO₂ with an oxide layer of Gd, at 3.6×10¹⁴ cations/cm²", "family": "thinner and thicker dipole layers between amorphous silica and largely crystalline hafnia", "design": {"dopant": "Gd", "codopant": null, "share": 50, "cations": 4}, "added_cations_1e14_per_cm2": {"Gd": 3.63}, "method": "Learned potentials made this structure. NEP89 quenched the two films, and PET-MAD relaxed them, and then, with every mass set to 25 u, melted the middle of the stack at 5000 K, held it at 3200 K for 4.5 ps, cooled it to 1400 K in 9 ps and then to 100 K, and relaxed it. r²SCAN in VASP at 420 eV (PAW, Γ point, dipole correction) then relaxed it for up to 12 steps, towards 0.12 eV/Å. Atoms tagged 0 stayed where the potentials put them, and those tagged 2 moved as one body. A threshold shift is the vacuum step of a blank, which is the same stack with a layer of HfO₂, less this stack's. The learned potential is poor for open 4f shells, so it melted Y in place of Gd, and only the DFT relaxation tells the two apart. There Gd is trivalent, with its 4f electrons held in the core, so their levels are left out of the gap. Our DFT code has no PAW file of Eu, Gd or Yb with 4f in the core, so VASP calculated these cells. The undoped ones are our DFT code's. The blank's layer has as many cations as this one. What HSE06 adds to the blank is taken from a blank with eight. No cell was tested for whether bonds still join the silica to the hafnia.", "check_against_measurements": "At this dose the method failed its check. With La, Al and Y, mean shifts from the blank were 0.165 V off, where predicting no shift gives 0.166, though the three came out in the measured order. From the stack with no layer, which wasn't the check's zero, they were 0.05 V off. The measured values were interpolated or scaled from other doses, and the other elements and quantities are unchecked at this one. Measured with Gd alone, in other stacks: about −0.35 V from a cap of unknown dose, though +0.11 V without the gate's silicon overlayer (Caraveo-Frescas et al., Applied Physics Letters, 2012).", "limits": "There is no silicon channel, gate metal or fixed charge, and the layer was put at the interface by hand. The potentials have no explicit long-range electrostatics. PET-MAD's energies favour large dipoles more than r²SCAN's do, so it probably exaggerates differences between layers. The slab's free faces can set its gap. The melt's height is fixed by an assumed volume for each oxide, which the added thickness mostly repeats.", "note": "This is one small glass. Its step scatters from glass to glass by 0.6 to 1.2 V, depending on the layer, so only the mean of many is a prediction. A state's shares are of its weight inside VASP's PAW spheres, and another division would give other shares.", "zero_of_the_shifts": "The blank only adds HfO₂ to HfO₂, which should shift nothing, yet its vacuum step lies 0.21 ± 0.05 V from that of the stack with no layer, for an unknown cause. So the zero of these shifts is unsure by about that much, and those from the blank were mostly more negative than the measured ones.", "threshold_shift_of_all_cells_V": {"mean": -0.266, "standard_error": 0.08, "cells": 127, "mean_from_the_stack_with_no_layer": -0.051}, "r2SCAN": {"vacuum_step_hafnia_less_silica_eV": -2.14, "slab_gap_eV": 3.917, "highest_filled_state_shares": {"Si": 0.01, "O": 0.96, "Hf": 0.0, "Gd": 0.04}, "lowest_empty_state_shares": {"Si": 0.0, "O": 0.14, "Hf": 0.86, "Gd": 0.0}, "threshold_shift_V": -0.076, "largest_force_left_eV_per_angstrom": 0.143, "dopants": {"Gd": {"effective_coordination_number": 5.03, "oxygen_bond_angstrom": 2.262, "share_of_its_oxygens_on_Si": 0.47, "share_of_its_oxygens_on_Hf": 0.59}}, "Si_O_Si_bridges": 44, "oxygens_on_one_Si": 9, "O_O_bonds": 0}, "structure_from_the_learned_potentials": {"cell_angstrom": [10.5, 10.5, 28.0], "elements": "Si O Si Si Si O O Si O O Si O O O O O Si O Si O O O O Si O Si Si O O O O Si O O O Si Si Si O O O Si Si Si Si O Si O O O O O O Si O O Si O O O O O O O O O Si O O Si O O Hf Hf O O O O Hf O Hf O O O O O O O Hf O O O O Hf Hf O O O Hf Hf O O Hf Hf O O O Hf O O O O O O O Hf Hf O Hf O O O O O O O O Hf O Hf O Hf Hf O O Hf O Hf O Hf O Hf Hf O Gd Gd O O O O O Gd O Gd", "tags": "0001010000011000011101010110001101000011101101101010110000110100111010112122212111221112112122221221222122112211222122111122111212112112212211111111111111", "positions_angstrom": [[4.517, 4.554, 6.298], [3.075, 4.313, 6.991], [4.161, 9.939, 6.315], [5.703, 6.445, 15.575], [8.043, 7.101, 6.381], [4.124, 0.55, 10.426], [4.951, 3.144, 5.642], [3.866, 0.668, 8.796], [1.1, 3.578, 8.658], [8.564, 9.489, 8.747], [5.426, 1.963, 6.658], [10.208, 1.931, 13.028], [3.8, 0.078, 18.534], [9.339, 2.092, 8.386], [1.422, 2.11, 6.551], [8.844, 5.83, 5.784], [1.598, 0.598, 7.131], [5.001, 5.316, 16.536], [4.154, 0.355, 12.066], [8.297, 2.425, 11.812], [9.036, 8.365, 6.443], [3.212, 5.161, 11.129], [6.899, 2.22, 7.224], [8.233, 8.846, 12.931], [2.257, 0.732, 8.61], [4.108, 6.471, 10.755], [9.073, 1.077, 12.137], [7.51, 6.721, 7.878], [4.508, 1.939, 8.012], [8.569, 0.456, 6.489], [0.312, 8.509, 10.342], [9.369, 9.315, 10.23], [5.689, 4.797, 7.405], [1.034, 6.432, 11.906], [2.621, 10.382, 6.096], [6.006, 6.187, 8.177], [9.541, 4.578, 6.5], [8.461, 1.982, 7.005], [2.932, 7.662, 10.598], [5.262, 6.142, 9.637], [0.708, 0.165, 14.628], [9.264, 9.726, 7.279], [1.939, 5.09, 12.191], [1.474, 7.91, 11.372], [1.624, 3.633, 7.105], [9.256, 4.595, 13.105], [1.975, 9.992, 13.848], [5.227, 0.574, 5.844], [5.092, 6.881, 11.978], [0.638, 4.596, 6.24], [1.023, 3.721, 12.05], [5.017, 7.252, 7.456], [9.657, 0.303, 10.844], [5.211, 8.038, 13.071], [9.304, 4.631, 8.133], [4.519, 5.859, 5.307], [5.155, 7.275, 5.83], [0.322, 10.137, 7.324], [5.864, 7.608, 16.782], [4.366, 9.279, 12.483], [6.736, 7.377, 5.446], [8.34, 8.644, 11.306], [4.384, 8.617, 5.409], [4.37, 9.854, 7.955], [4.831, 7.256, 14.477], [9.696, 3.862, 10.495], [9.728, 3.473, 12.08], [8.979, 3.137, 5.983], [1.58, 8.854, 12.716], [10.008, 3.449, 9.018], [2.442, 4.89, 13.695], [9.175, 7.936, 13.811], [3.734, 2.89, 21.173], [2.043, 6.41, 18.483], [8.978, 1.48, 20.688], [3.736, 1.518, 22.647], [1.987, 4.008, 20.871], [0.192, 3.093, 15.307], [0.236, 2.894, 21.168], [7.278, 2.569, 19.02], [5.509, 1.257, 18.566], [1.871, 7.835, 17.006], [5.483, 1.48, 20.687], [3.732, 6.778, 22.618], [5.595, 10.27, 16.67], [0.191, 7.871, 18.998], [1.824, 10.318, 17.106], [1.989, 9.265, 20.859], [5.418, 6.437, 18.562], [1.961, 2.499, 17.183], [7.235, 4.339, 22.691], [9.282, 5.129, 16.757], [3.731, 4.336, 22.693], [0.238, 8.148, 21.139], [5.483, 5.486, 22.257], [8.983, 4.005, 20.876], [8.978, 7.848, 17.005], [3.741, 9.574, 22.677], [8.988, 0.224, 22.265], [0.2, 9.111, 17.408], [5.483, 4.006, 20.881], [0.237, 4.338, 22.686], [7.238, 8.145, 21.143], [3.651, 3.703, 17.12], [0.234, 6.778, 22.611], [5.48, 6.733, 20.665], [3.767, 2.572, 18.991], [8.997, 6.412, 18.492], [5.492, 9.263, 20.862], [1.987, 6.738, 20.661], [3.129, 9.589, 14.961], [5.52, 2.58, 17.061], [7.232, 1.52, 22.648], [0.239, 9.576, 22.677], [0.237, 1.519, 22.638], [8.952, 1.239, 18.644], [3.739, 8.146, 21.141], [7.232, 6.778, 22.62], [9.487, 1.473, 15.17], [3.824, 7.872, 18.753], [9.166, 2.454, 17.079], [3.759, 2.781, 15.264], [8.979, 6.735, 20.662], [7.241, 9.575, 22.682], [3.786, 5.274, 18.761], [0.253, 5.351, 18.792], [0.124, 0.04, 18.854], [1.986, 5.486, 22.25], [7.089, 5.756, 15.158], [7.232, 2.892, 21.174], [0.228, 2.601, 19.065], [7.288, 9.12, 17.32], [8.984, 5.486, 22.252], [9.014, 10.394, 16.72], [7.204, 7.919, 18.981], [5.49, 0.224, 22.266], [1.991, 1.482, 20.686], [0.336, 3.814, 17.336], [8.987, 9.263, 20.86], [1.99, 0.224, 22.263], [7.24, 0.045, 18.716], [1.989, 1.175, 18.633], [3.491, 9.233, 16.966], [6.695, 8.608, 13.379], [1.936, 2.793, 13.995], [9.208, 5.98, 14.621], [2.676, 0.693, 12.857], [8.523, 10.478, 13.234], [7.189, 5.396, 18.439], [7.598, 2.139, 15.078], [2.003, 5.002, 16.954], [7.364, 3.818, 16.845], [5.219, 1.232, 12.847], [5.495, 1.44, 14.959]]}, "structure_after_r2SCAN": {"cell_angstrom": [10.5, 10.5, 28.0], "elements": "Si O Si Si Si O O Si O O Si O O O O O Si O Si O O O O Si O Si Si O O O O Si O O O Si Si Si O O O Si Si Si Si O Si O O O O O O Si O O Si O O O O O O O O O Si O O Si O O Hf Hf O O O O Hf O Hf O O O O O O O Hf O O O O Hf Hf O O O Hf Hf O O Hf Hf O O O Hf O O O O O O O Hf Hf O Hf O O O O O O O O Hf O Hf O Hf Hf O O Hf O Hf O Hf O Hf Hf O Gd Gd O O O O O Gd O Gd", "tags": "0001010000011000011101010110001101000011101101101010110000110100111010112122212111221112112122221221222122112211222122111122111212112112212211111111111111", "positions_angstrom": [[4.517, 4.554, 6.298], [3.075, 4.313, 6.991], [4.161, 9.939, 6.315], [6.101, 6.393, 15.39], [8.043, 7.101, 6.381], [4.183, 0.53, 10.376], [4.951, 3.144, 5.642], [3.866, 0.668, 8.796], [1.1, 3.578, 8.658], [8.564, 9.489, 8.747], [5.426, 1.963, 6.658], [10.326, 1.808, 12.918], [4.253, -0.004, 18.269], [9.339, 2.092, 8.386], [1.422, 2.11, 6.551], [8.844, 5.83, 5.784], [1.598, 0.598, 7.131], [5.505, 5.205, 16.359], [4.334, 0.288, 11.973], [8.365, 2.414, 11.813], [9.036, 8.365, 6.443], [3.202, 5.096, 10.986], [6.899, 2.22, 7.224], [8.325, 8.794, 12.832], [2.257, 0.732, 8.61], [4.126, 6.408, 10.698], [9.099, 1.034, 12.074], [7.51, 6.721, 7.878], [4.508, 1.939, 8.012], [8.569, 0.456, 6.489], [0.384, 8.52, 10.25], [9.421, 9.285, 10.168], [5.689, 4.797, 7.405], [1.028, 6.414, 11.784], [2.621, 10.382, 6.096], [6.006, 6.187, 8.177], [9.541, 4.578, 6.5], [8.461, 1.982, 7.005], [2.978, 7.604, 10.487], [5.328, 6.134, 9.643], [0.946, -0.007, 14.572], [9.264, 9.726, 7.279], [1.944, 5.072, 12.051], [1.535, 7.882, 11.252], [1.624, 3.633, 7.105], [9.443, 4.505, 13.127], [2.215, 9.893, 13.735], [5.227, 0.574, 5.844], [5.025, 6.737, 12.003], [0.638, 4.596, 6.24], [1.125, 3.648, 11.949], [5.017, 7.252, 7.456], [9.678, 0.271, 10.783], [5.304, 7.939, 13.01], [9.304, 4.631, 8.133], [4.519, 5.859, 5.307], [5.155, 7.275, 5.83], [0.322, 10.137, 7.324], [6.3, 7.534, 16.599], [4.559, 9.208, 12.338], [6.736, 7.377, 5.446], [8.418, 8.563, 11.224], [4.384, 8.617, 5.409], [4.37, 9.854, 7.955], [5.02, 7.179, 14.459], [9.725, 3.858, 10.498], [9.84, 3.401, 12.059], [8.979, 3.137, 5.983], [1.75, 8.797, 12.6], [10.008, 3.449, 9.018], [2.462, 4.985, 13.564], [9.376, 8.021, 13.71], [4.193, 2.795, 20.892], [2.48, 6.323, 18.222], [9.436, 1.384, 20.406], [4.195, 1.423, 22.366], [2.446, 3.913, 20.59], [0.6, 2.989, 15.117], [0.694, 2.799, 20.887], [7.716, 2.479, 18.764], [5.943, 1.151, 18.32], [2.296, 7.737, 16.756], [5.942, 1.385, 20.406], [4.191, 6.683, 22.337], [6.025, 10.157, 16.413], [0.636, 7.802, 18.726], [2.29, 10.204, 16.909], [2.448, 9.17, 20.578], [5.872, 6.339, 18.33], [2.429, 2.403, 16.891], [7.694, 4.244, 22.41], [9.73, 5.059, 16.556], [4.19, 4.241, 22.412], [0.697, 8.053, 20.858], [5.942, 5.391, 21.976], [9.442, 3.91, 20.595], [9.432, 7.764, 16.734], [4.2, 9.479, 22.396], [9.446, 0.129, 21.984], [0.642, 9.053, 17.137], [5.942, 3.911, 20.6], [0.696, 4.243, 22.405], [7.696, 8.05, 20.862], [4.103, 3.633, 16.914], [0.693, 6.683, 22.33], [5.939, 6.638, 20.384], [4.196, 2.482, 18.749], [9.455, 6.347, 18.237], [5.951, 9.168, 20.581], [2.446, 6.643, 20.38], [3.429, 9.471, 14.763], [5.92, 2.474, 16.84], [7.691, 1.425, 22.367], [0.698, 9.481, 22.396], [0.696, 1.424, 22.357], [9.361, 1.144, 18.388], [4.198, 8.051, 20.86], [7.691, 6.683, 22.338], [9.861, 1.402, 15.013], [4.262, 7.78, 18.498], [9.599, 2.395, 16.876], [4.242, 2.882, 14.999], [9.438, 6.64, 20.38], [7.7, 9.48, 22.401], [4.232, 5.193, 18.518], [0.707, 5.278, 18.547], [0.55, -0.021, 18.564], [2.445, 5.391, 21.968], [7.508, 5.805, 14.92], [7.691, 2.797, 20.893], [0.708, 2.519, 18.803], [7.726, 9.038, 17.076], [9.443, 5.391, 21.971], [9.393, 10.322, 16.521], [7.689, 7.851, 18.728], [5.949, 0.129, 21.985], [2.45, 1.387, 20.404], [0.785, 3.732, 17.108], [9.446, 9.168, 20.579], [2.449, 0.129, 21.982], [7.657, -0.04, 18.467], [2.434, 1.098, 18.364], [3.935, 9.115, 16.739], [6.819, 8.44, 13.287], [2.344, 2.808, 13.847], [9.7, 6.046, 14.475], [2.886, 0.63, 12.79], [8.499, 10.433, 13.131], [7.646, 5.344, 18.225], [7.992, 2.098, 14.899], [2.451, 4.907, 16.725], [7.769, 3.779, 16.572], [5.451, 1.174, 12.647], [5.915, 1.378, 14.727]]}, "run_times": ["melt and quench of 2 cells with the learned potential PET-MAD, 64 runs (154 atoms): 1,945 to 4,539 s each on 4 vCPUs (AMD EPYC, Intel Xeon).", "r²SCAN relaxation in VASP, 128 runs (154 atoms): 628 to 22,147 s each on 16 vCPUs (AMD EPYC, Intel Xeon).", "HSE06 single point in VASP, 4 runs (154 atoms): 990 to 1,889 s each on 16 vCPUs (AMD EPYC)."]}